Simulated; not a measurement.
{"formula": "CdZn2Cl6", "space_group": "C2/c", "property": "refractive index and optical absorption", "method": {"name": "r²SCAN+rVV10 by independent particles, moved to HSE06's gap, without excitons, local fields, phonons or spin–orbit coupling", "program": "dft", "known_error": "In our tests on 54 crystals with direct gaps over 1.2 eV, it missed the refractive index measured below the gap by 3% on average, while Abbe numbers were about a quarter too high, and absorption near the edge was often only half the measured."}, "notes": ["Local fields would lower the index and the absorption most for light polarised perpendicular to its chains.", "The onsets rest on HSE06's gap, which is too narrow in such halides, and leave out excitons, which lower a real edge and so take back part of that error. In our tests on five, that gap lay from 1.5 eV under the measured edge of absorption to 0.3 above it.", "The remaining notes are on the crystal's structure and ground state.", "The gap of a halide in r²SCAN+rVV10 is typically 25 to 35% too narrow, by our tests."], "structure": {"cell": {"a": 12.921, "b": 10.903, "c": 7.086, "beta": 109.69}, "sites": [["Cd", "4e", 0, 0.0896, 0.25], ["Zn", "8f", 0.2566, 0.0311, 0.2315], ["Cl", "8f", 0.1078, 0.1012, 0.6521], ["Cl", "8f", 0.1318, 0.497, 0.9481], ["Cl", "8f", 0.1597, 0.2072, 0.2027]], "relaxed_in": "r²SCAN+rVV10", "starting_structure": "a calculated one from the Alexandria database"}, "values": {"refractive_index_at_long_wavelengths": 1.74, "electronic_permittivity": 3.04, "refractive_index_at_589_nm": 1.77, "refractive_index_at_589_nm_by_polarisation": {"along b": 1.74, "nearly perpendicular to the ab plane": 1.76, "at 8° from a": 1.81}, "birefringence_at_long_wavelengths": 0.064, "birefringence_at_589_nm": 0.068, "abbe_number": 40, "onset_of_direct_absorption_at_1_per_μm_eV": 5.24, "onset_above_band_gap_eV": 0.11, "onset_of_direct_absorption_at_10_per_μm_eV": 5.87, "direct_absorption_at_589_nm_per_μm": 0, "efficiency_of_an_ideal_solar_cell_0.5_μm_thick_by_direct_absorption_percent": 0.0}, "ground_state": {"method": "r²SCAN+rVV10", "program": "dft", "energy_above_hull_meV_per_atom": 42, "magnetic_order": "none"}, "notes_on_the_results": {"notes": ["Every transition is moved up by 0.92 eV, which makes the least direct gap 5.19 eV, as in HSE06. The band gap in HSE06 is 5.13 eV, and without phonons nothing is absorbed between the two.", "The transition across r²SCAN+rVV10's least direct gap, at Γ, is allowed: its Kane energy 2|p|²/m is 1.73 eV, as a mean over polarisations. Another strong transition lies only 0.05 eV higher, and isn't counted.", "Some polarisation reaches 1 per μm at 5.20 eV, and at 5.50 eV all of them do, a spread of 0.30 eV. The first polarisation lies perpendicular to the ab plane and the last along a, 89° apart.", "Up to 12 eV, the mean ε₂, smoothed by 0.1 eV, has a peak of 4.7 at 11.0 eV."]}, "run_times": {"this_property": ["HSE06 single point with band energies (18 atoms, 12 k-points, bands at 3 k-points): 28 s on 16 vCPUs (Intel Xeon).", "r²SCAN+rVV10 single point with independent-particle optics (18 atoms, 36 k-points, 171 bands, k·p interpolation between the k-points): 2.3 min on 4 vCPUs (Intel Xeon).", "r²SCAN+rVV10 single point with independent-particle optics (18 atoms, 36 k-points, 1 k-point for the optics, 43 empty bands): 55 s on 4 vCPUs (Intel Xeon).", "Together these used 20 vCPU-minutes."]}}